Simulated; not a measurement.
{"formula": "Ba2PmSbO6", "space_group": "Fm-3m", "property": "relaxed structure and formation energy", "method": {"name": "r²SCAN", "program": "our DFT code", "known_error": "On compounds of trivalent lanthanides with 4f in the core in our tests, it missed measured volumes by 1.5% and five formation enthalpies by 0.1 eV per atom on average. Its competing phases and elements may have used any of our builds. Put on one zero, their energies agreed within 0.13 meV per atom in nine of ten, but about one magnetic run in fifty ended in another state."}, "notes": ["A learned potential took the relaxation's first steps, and DFT finished it. No distortion of lower symmetry was looked for, except any that an order of spins or orbitals brings, so the crystal may be unstable against one.", "The values with spin–orbit coupling rest on a further run, with no atom moved. All the others leave it out.", "The hull is built from a list of measured and predicted phases of these elements, in the same method. Most of those were relaxed by a learned potential and then loosely by DFT, which in a few left the potential's cell as it was.", "The density takes Pm's mass number as 145.", "The formation energy is relative to bcc Ba, double hcp Pm, rhombohedral Sb and O₂ molecules.", "Pm is calculated as trivalent, with its 4f electrons held in the core, so their moment and levels are left out. Its PAW file is pslibrary's, regenerated with an added f projector that was set by agreement with VASP.", "Holding 4f in the core leaves false steps in formation energy from one lanthanide to the next. In our tests against measurement, and relative to La₂O₃, the sesquioxides in plain r²SCAN are bound too weakly by 0.4 eV for each Pr, 0.25 for Nd and 0.1 for Sm, and too strongly by up to 0.1 for Tb to Er and 0.2 for Tm. Gd's and Lu's, with 4f in the valence, are 0.15 and 0.2 too weak on that scale. The steps are smaller in alloys. The energy above the hull mostly cancels these steps. A frozen 4f shell overstates the lanthanides' contraction. In our r²SCAN tests against measured cells, insulators' volumes were typically 2% too large with Pr or Nd and 1 to 2% too small with Dy to Tm, against 0.5% too large with Y, La or Lu.", "Promethium has no stable isotope, so this crystal is radioactive.", "The gap in r²SCAN is usually too narrow, but the 4f levels that are left out, above all Pr's and Tb's, can really lie inside a wide gap, and make the real one narrower still.", "Its values with spin–orbit coupling are our DFT code's without it, plus the changes that VASP finds in r²SCAN, since our DFT code can't add it with our PAW files that hold 4f electrons in the core."], "caution": "Some of these results are doubtful; see the notes after them.", "structure": {"cell": {"a": 8.567}, "sites": [["Ba", "8c", 0.25, 0.25, 0.25], ["Pm", "4a", 0, 0, 0], ["Sb", "4b", 0.5, 0.5, 0.5], ["O", "24e", 0.2678, 0, 0]], "relaxed_in": "r²SCAN", "before_relaxation": {"source": "a calculated one from the Alexandria database", "space_group": "Fm-3m", "cell": {"a": 8.643}, "sites": [["Ba", "8c", 0.25, 0.25, 0.25], ["Pm", "4a", 0, 0, 0], ["Sb", "4b", 0.5, 0.5, 0.5], ["O", "24e", 0.2667, 0, 0]]}}, "values": {"formation_energy_eV_per_atom": -2.875, "energy_above_hull_meV_per_atom": 0, "band_gap_eV": 4.8, "gap_is_direct": true, "least_direct_gap_eV": 4.8, "density_g_per_cm3": 6.73, "volume_Å3_per_atom": 15.72, "magnetic_order_without_4f_moments": "none", "formation_energy_with_spin_orbit_eV_per_atom": -2.869, "band_gap_with_spin_orbit_eV": 4.8, "least_direct_gap_with_spin_orbit_eV": 4.8, "dimensions_of_bonding": 3, "is_polar": false, "nearest_neighbours_Å": {"Sb–O": 1.99, "Pm–O": 2.29, "Ba–O": 3.03}, "neighbours": {"Ba": "12 O at 3.03 Å [BaO₁₂ cuboctahedron]", "Pm": "6 O at 2.29 Å [PmO₆ octahedron]", "Sb": "6 O at 1.99 Å [SbO₆ octahedron]", "O": "1 Sb at 1.99 Å, 1 Pm at 2.29 Å and 4 Ba at 3.03 Å"}, "shortest_distances_of_other_pairs_Å": {"Ba–Pm": 3.71, "Ba–Sb": 3.71}, "lowest_mixture_of_other_formulas": [{"formula": "Ba4Sb2O9", "space_group": "P6_3/m", "share_of_atoms": 0.75, "formation_energy_eV_per_atom": -2.485, "structure_is_by_analogy": true}, {"formula": "Pm2O3", "space_group": "Ia-3", "share_of_atoms": 0.25, "formation_energy_eV_per_atom": -3.675, "structure_is_from": "the Materials Project"}], "energy_above_that_mixture_meV_per_atom": -93}, "notes_on_the_results": {"notes": ["Through its 12 O, Ba shares faces with 6 Ba, 4 Pm and 4 Sb, and corners with 12 Ba. Through its 6 O, Pm shares faces with 8 Ba, and corners with 6 Sb. Through its 6 O, Sb shares faces with 8 Ba, and corners with 6 Pm.", "Another structure of this formula, one built by analogy with a form of Ba₂NdSbO₆, in space group R-3, lies 3 meV per atom below the crystal, which counts as a tie, and has nearly the same volume.", "The relaxed crystal is itself among the listed phases, one built by analogy with a form of Ba₂SmSbO₆.", "No moments survive from a start with parallel spins.", "The band gap is direct, at Γ.", "In VASP's r²SCAN, the gap with spin–orbit coupling is 4.78 eV, against 4.79 eV without it."]}, "run_times": {"relaxation_and_ground_state": ["The learned potential PET-OMat, first guess at the structure, which DFT may not use (10 atoms): 7 s on 4 vCPUs (Intel Xeon).", "Our DFT code, r²SCAN single point, 2 runs (10 atoms): 9 s (6×6×6 k-mesh) and 12 s (4×4×4 k-mesh, spin-polarised) on 4 vCPUs (Intel Xeon).", "Our DFT code, r²SCAN relaxation (10 atoms, 4×4×4 k-mesh, 5 steps): 13 s on 4 vCPUs (Intel Xeon).", "Our DFT code, r²SCAN single point with band energies, 2 runs (10 atoms, 4×4×4 k-mesh): 7 s (bands at 2 k-points) and 15 s (bands at 32 k-points) on 4 vCPUs (Intel Xeon)."]}}